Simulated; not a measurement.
{"film": "amorphous In–Sn–Zn oxide (In:Sn:Zn = 1:1:1)", "defect": "one added H", "series": "Added H atoms in amorphous In–Sn–Zn oxide (In:Sn:Zn = 1:1:1), from site to site", "method": "Plane-wave PAW DFT in our DFT code, at the one k-point (¼, ¼, ¼) and at the film's own fixed lattice. r²SCAN found the structures, with the middle of a smooth cutoff at 330 eV in the searches and then at 540 eV. HSE06, DD-PBE0 and HISS are single points at those structures, at 510 eV. DD-PBE0 has 1/ε∞ = 0.256 of exact exchange, by the film's calculated ε∞, and HISS is a double range-separated hybrid. An even number of electrons was relaxed without spin, and then tested for a lower magnetic state in r²SCAN, but in the hybrids only at saddles with a narrow gap. \"HSE06, relaxed\" is no single point, but has each structure converged again in HSE06. At each charge DFT relaxed starting structures about the site, and for a full shell that stayed there a learned potential proposed more. The lowest form at the site was taken, which needn't be the lowest in the cell. Where hops were searched, it then settled, step by step, into any lower minimum that it reaches with its electrons kept, either over less than 0.2 eV or, if that minimum is no hop away, by a way no higher than its lowest hop. Values are for the settled form unless they say otherwise. H was searched throughout one sphere, of radius 3.5 Å about an O, so its forms lie at different places. At +1 it's a hydroxyl. At −1 it was searched as H⁻ on metal, and separately as a hydroxyl beside two electrons that metals trap within 4.2 Å of the H, and a level takes the lower of those in each method unless it says otherwise. That second search mostly began by drawing two metals together as the O between them made way, or by making room for a lone pair on any Sn, Sb or Ge. It had no learned potential, hops or settling, so how fast its form arises is unknown, and charge 0 wasn't started from it. A formation energy has the Fermi level at the conduction edge, counts O from ½O₂ and H from ½H₂ at rest, and has Kumagai and Oba's correction for a charge's images. A level (q/q′) is the Fermi level at which those charges tie. Levels are counted from the same method's conduction edge in the perfect cell, with its atoms at rest, so a negative one is in the gap and a positive one in the band. That edge is at Γ, from a 2×2×2 mesh. Electrons that spread over more than a quarter of the atoms are the band's, and give no value. Atoms' shares and charges, lengths and harmonic wavenumbers are r²SCAN's. A free energy adds the ideal gas and three modes for each atom that comes or goes, and no other change in the film's vibrations or edges. To see whether the glass itself had relaxed, each full shell's form was undone, with any missing O put back in the best of up to 25 holes. A form one hop away wasn't, and may include such a gain. It's the end of one of the lowest few hops, and others may end lower. A metal counts as bonded to O and to H within 2.65 and 2.45 Å for In, 2.6 and 2.35 Å for Sn and 2.5 and 2.25 Å for Zn. A bond to O is broken or made if it passes that by 0.15 Å on both sides. Coordinates are in Å from the O, the vacant site, the H or the middle of two H.", "film's_making": "The film is modelled by 6 cubic and periodic cells of 150 atoms, with no surface and no hydrogen of their own. They're fully oxidised (In at +3, Sn at +4, Zn at +2), so no cation dopes them, and they have no carriers. A learned potential cooled each from a melt, at 30 K/ps from 1,900 to 700 K, at no pressure. Its cations began mixed at random, and cells so small can't show whether they would separate. 1 more of this film's cells was dropped for beginning to crystallise. r²SCAN relaxed the cells to zero pressure, though a cube keeps a shear stress, mostly of 1 to 2 GPa, and aged them: it put a vacancy (neutral, and +2) or a proton at each O, or a hydride beside each metal atom, relaxed, undid that and relaxed again, and kept forms that were over 0.04 eV lower with no O–O or metal–metal bond. A wider search can still find lower ones. A sputtered or ALD film isn't made so, and its structure may differ.", "known_errors": "A random sample of defects was repeated, across some tens of amorphous oxides of In or Sn with various other cations. At the same structures, 34 r²SCAN levels differed in VASP by 0.03 eV, and 70 formation energies by 0.05 (root mean squares; 2 and 4% of the gap). From each method's conduction edge, 136 levels lay on average 0.53 eV higher in r²SCAN than in the RPA with G₀W₀'s edge, and 0.38 higher in HSE06 (20 and 14% of G₀W₀'s gap). DD-PBE0's and HISS's differed from the RPA's by 2 and 4% of it (root mean squares), though their gaps are 19 and 23% wider. None of those was a one-electron level, or that of a hydroxyl's own search. At 16 sites in ten oxides with other cations than In, Ga and Zn, about 50% more starts were added to r²SCAN's search for a hydroxyl at −1. Fourteen kept their energy within 0.05 eV. One came out 0.09 eV higher, and one 0.74 lower, which lowers its level by about a third of r²SCAN's gap. The following tests are of the same methods in amorphous In–Ga–Zn oxides. At 34 sites r²SCAN's search was repeated with twice the effort and another seed. Of their 60 forms, 49 kept their energy within 0.05 eV. Seven came out lower, by up to 0.4 eV (about 30% of r²SCAN's gap), and four higher, by up to 0.75. Forms in five compositions were relaxed again in cells eight times as large, in r²SCAN at the lower cutoff and with no new search. Some bare vacancies then gave their electrons to the band, and fell by 0.4 to 1.5 eV (30% of r²SCAN's gap or more), so the small cell can hold forms that a film wouldn't. They were all three neutral ones whose filled level lay within 0.3 eV of the conduction edge, three of 13 from there to 0.7, and seven of nine at +1 within 0.6, but none of 13 deeper forms. With electrons kept at the defect, 39 levels moved by 0.05 eV (root mean square; 4% of that gap), and 81 formation energies by 0.06, but 20 others, in which more than five atoms move over 0.5 Å, by 0.18 (15%). Those tests were made before the hydroxyl was searched at −1. With about twice the starts its energy stayed within 0.05 eV at 17 of 24 sites, fell at six, by up to 0.3 eV (about 25% of r²SCAN's gap), and rose at one, by 0.4. A site then also starts from the whole cell's other minima, which lowered about one in eight, by a median of 0.3 eV and up to 1.2. Others may be missed by as much. In cells eight times as large, 20 forms with two electrons trapped beside one H were relaxed again too. Five of the nine whose filled level lay over r²SCAN's conduction edge or within 0.3 eV of it gave them to the band, but none of 11 deeper ones. With their electrons kept, their levels moved by 0.05 eV (root mean square; 3% of r²SCAN's gap). With the hydroxyl, 13 r²SCAN levels differed in VASP by 0.02 eV (2% of the gap), and 11 lay on average 0.57 eV over the RPA's, HSE06's 0.36 over, DD-PBE0's 0.04 under and HISS's 0.06 over (19, 12, 1 and 2% of G₀W₀'s gap). The correction for images puts its whole charge at the H, which by a model of two point charges lowers its level by about 0.02 eV.", "lab_check": "Nothing that this method gives for defects in this film has been checked against measurements. Against six measured amorphous oxides with Sn or Mg, HSE06's gaps were on average 31% too narrow, and HISS's and DD-PBE0's 12 and 15% off (root mean squares). What follows is of the same method in oxides of In, Ga and Zn alone. We found no measured thermodynamic level or formation energy of this defect in an amorphous film, so those and their trends with composition are unchecked. r²SCAN and HSE06 make H a shallow donor in crystalline ZnO, In₂O₃ and β-Ga₂O₃, as H or muonium is observed to be, while DD-PBE0 and HISS put its (+1/−1) level 0.3 eV under β-Ga₂O₃'s conduction edge. In dense amorphous InGaZnO₄ each method makes the lowest H⁺ stabler than the lowest H⁻ up to the conduction edge, in all eight cells, and in HSE06 no neutral atom was stable at any of 58 sites, as measured carriers and muons imply. A hydroxyl beside two trapped electrons, which was searched after that check, is stabler than the cell's lowest H⁺ at the edge in one of them in DD-PBE0 and HISS, and in none in r²SCAN or HSE06. With no bar set, H⁻'s filled level there (at the 50 or so sites where it stood out from the valence band) was on average 27% shallower in HSE06 than a measured state that grows with H but may be OH's, and 3 to 6% deeper in HISS and DD-PBE0. Five of hydrogen's harmonic wavenumbers in crystalline ZnO and In₂O₃ were 5.3% from measured ones in r²SCAN (root mean square, with the stretches' anharmonicity taken out), which just misses our bar of 5%. HSE06's gap of amorphous InGaZnO₄ is 21% under measured ones, and DD-PBE0's and HISS's are 8 to 9% over.", "cell": {"atoms": "In20 Sn20 Zn20 O90", "side_Å": 12.4, "film's_density_g/cm³": 6.49}, "site": "cell 2, site 137, an O that was chosen at random, apart from its cell's others", "cell's_gap_eV": {"r²SCAN": 0.85, "HSE06": 1.93, "DD-PBE0": 2.68, "HISS": 2.82, "HSE06, relaxed": 2.02}, "calculated_static_permittivity_in_the_correction": 15.0, "charges": [{"charge": "+1", "starting_structures": "55, of which 11 went to another place or bonding", "hydrogen_is": "a hydroxyl", "hydrogen": [{"nearest_O_Å": 0.986, "next_O_Å": 1.95, "between_those_O_Å": 2.87, "nearest_O's_metals": "Sn at 2.10 Å (6 O), In at 2.24 Å (6 O)", "Bader_charge_e": 0.62}], "from_the_chosen_site_Å": 3.41, "film's_change": {"furthest_move": "O by 0.94 Å", "move_over_0.5_Å": "1 O and 1 Zn", "bonds_broken": "1 Sn–O", "bonds_made": "1 Zn–O"}, "atoms_within_3.5_Å_xyz": "H 0.00 0.00 0.00; O -0.93 -0.08 -0.32; O 1.84 -0.62 0.20; Sn -1.05 -2.03 -1.08; In -1.23 1.27 -2.09; O 0.76 0.82 -2.61; O 0.82 -2.03 -1.90; Zn 1.54 -2.45 0.79; O 0.37 0.34 3.02; O 0.01 2.79 1.32; Zn 2.59 -0.82 -1.58; In 2.80 0.79 1.25; O 2.17 2.23 -0.74; O -0.24 -3.19 0.39; O -2.66 0.76 1.74; O -1.43 -0.94 -2.82; O -1.02 3.15 -0.95", "H's_wavenumbers_cm⁻¹": [3375, 1065, 721], "formation_energy_eV": {"r²SCAN": -1.03, "HSE06": -0.91, "DD-PBE0": -0.59, "HISS": -0.55, "HSE06, relaxed": -0.86}, "of_which_the_images'_correction_in_r²SCAN_eV": 0.1, "a_lower_form_one_hop_away": {"hop": "the proton moves to another O", "barrier_in_r²SCAN_eV": 1.29, "formation_energy_eV": {"r²SCAN": -1.08, "HSE06": -0.88, "DD-PBE0": -0.55, "HISS": -0.41, "HSE06, relaxed": -0.86}}, "to_add_for_a_free_energy_eV": {"for its H, against 0.05 bar of H₂": {"100 °C": 0.44}}}, {"charge": "0", "searched_without": "any start from the hydroxyl beside trapped electrons, which with one electron may be a form too, and the lowest", "starting_structures": "2, of which 1 gave electrons to the conduction band", "hydrogen_is": "H on metal", "hydrogen": [{"nearest_O_Å": 2.378, "its_metals": "Zn at 1.67 Å (4 O), Zn at 1.84 Å (4 O)", "Bader_charge_e": -0.2}], "from_the_chosen_site_Å": 2.55, "film's_change": {"furthest_move": "Zn by 0.34 Å", "bonds_made": "1 Zn–O"}, "formation_energy_eV": {"r²SCAN": 1.79, "HSE06": 2.22, "DD-PBE0": 2.24, "HISS": 2.4, "HSE06, relaxed": 2.18}}, {"charge": "−1", "searched_as": "H⁻ on metal", "starting_structures": "45, of which 5 went to another place or bonding and 10 gave electrons to the conduction band", "hydrogen_is": "H on metal", "hydrogen": [{"nearest_O_Å": 2.605, "its_metals": "Zn at 1.63 Å (4 O), Zn at 1.64 Å (3 O)", "Bader_charge_e": -0.43}], "from_the_chosen_site_Å": 2.39, "film's_change": {"furthest_move": "Zn by 0.63 Å", "move_over_0.5_Å": "1 Zn", "bonds_broken": "1 Zn–O", "bonds_made": "1 Zn–O"}, "atoms_within_3.5_Å_xyz": "H 0.00 0.00 0.00; Zn 0.21 -1.07 -1.22; Zn 1.01 1.21 0.45; O 0.62 -2.50 0.36; O 0.12 1.40 2.19; O -0.25 0.57 -2.56; O -1.97 -1.27 -1.21; O -2.38 1.30 -0.17; O 2.36 0.15 1.52; O 2.16 1.74 -1.00; Zn -1.56 0.48 2.50; Sn -2.26 0.55 -2.11; O 2.80 -1.30 -1.06; Sn 2.59 -1.74 1.03; Zn -2.92 -1.46 0.41; O -0.25 3.33 -0.95", "H's_wavenumbers_cm⁻¹": [1811, 986, 625], "highest_filled_Kohn–Sham_level_with_over_8%_on_H,_where_near_or_over_the_valence_edge_eV": {"r²SCAN": -0.62, "HSE06": -1.57, "DD-PBE0": -2.31, "HISS": -2.35, "HSE06, relaxed": -1.72}, "formation_energy_eV": {"r²SCAN": 1.22, "HSE06": 1.07, "DD-PBE0": 0.73, "HISS": 0.6, "HSE06, relaxed": 1.02}, "of_which_the_images'_correction_in_r²SCAN_eV": 0.1, "to_add_for_a_free_energy_eV": {"for its H, against 0.05 bar of H₂": {"100 °C": 0.33, "250 °C": 0.45}}}, {"charge": "−1", "searched_as": "a hydroxyl beside two trapped electrons", "starting_structures": "124, of which 83 gave electrons to the conduction band, 3 went to another place or bonding and 1 trapped their charge elsewhere in the film", "hydrogen_is": "a hydroxyl", "hydrogen": [{"nearest_O_Å": 0.982, "next_O_Å": 2.05, "between_those_O_Å": 3.0, "nearest_O's_metals": "In at 2.09 Å (5 O), Sn at 2.28 Å (6 O), Sn at 2.55 Å (4 O)", "Bader_charge_e": 0.6}], "trapped_electrons": {"of_the_highest_filled_level": "Sn with 4 O has 25% (and gains 0.83 e), Zn with 3 O has 9% (and gains 0.15 e)", "closest_of_those_metals": "Sn–Zn at 2.70 Å, against 3.45 in the perfect film"}, "from_the_chosen_site_Å": 3.4, "film's_change": {"furthest_move": "Sn by 0.80 Å", "move_over_0.5_Å": "1 Sn", "bonds_broken": "1 Sn–O and 1 Zn–O", "bonds_made": "1 In–O and 2 Sn–O"}, "atoms_within_3.5_Å_xyz": "H 0.00 0.00 0.00; O -0.35 0.33 -0.86; O 1.24 -0.83 1.41; Zn 2.21 -0.81 -0.29; O -0.06 -2.38 -0.47; In -2.31 0.98 -0.57; O 1.51 2.05 0.94; Sn -0.43 -1.45 -2.29; Sn 1.78 1.51 -1.62; O -2.65 -0.59 0.96; O 1.59 -1.26 -2.19; Sn -1.95 -2.42 0.30; O -2.33 -1.52 -1.53; In 2.10 0.65 2.54; Zn 0.72 -2.58 2.04; O -1.85 2.82 0.46", "H's_wavenumbers_cm⁻¹": [3416, 1074, 811], "trapped_electrons'_Kohn–Sham_level_eV": {"r²SCAN": -0.01, "HSE06": -0.55, "DD-PBE0": -1.24, "HISS": -1.03, "HSE06, relaxed": -0.78}, "formation_energy_eV": {"r²SCAN": 0.75, "HSE06": 0.5, "DD-PBE0": 0.18, "HISS": 0.22, "HSE06, relaxed": 0.44}, "of_which_the_images'_correction_in_r²SCAN_eV": 0.1, "to_add_for_a_free_energy_eV": {"for its H, against 0.05 bar of H₂": {"100 °C": 0.45}}, "relaxed_at_+1,_in_r²SCAN_at_the_lower_cutoff": {"over_the_form_given_at_+1_eV": 0.33, "film's_furthest_atom_from_its_first_place_Å": 0.24}}], "level_(+1/−1)_from_the_conduction_edge_eV": {"r²SCAN": 0.89, "HSE06": 0.71, "DD-PBE0": 0.38, "HISS": 0.38, "HSE06, relaxed": 0.65}, "that_level_with_each_form_at_−1_eV": {"searched as H⁻ on metal": {"r²SCAN": 1.13, "HSE06": 0.99, "DD-PBE0": 0.66, "HISS": 0.58, "HSE06, relaxed": 0.94}, "searched as a hydroxyl beside two trapped electrons": {"r²SCAN": 0.89, "HSE06": 0.71, "DD-PBE0": 0.38, "HISS": 0.38, "HSE06, relaxed": 0.65}}, "that_level_with_the_lower_forms_one_hop_away_eV": {"r²SCAN": 0.92, "HSE06": 0.69, "DD-PBE0": 0.37, "HISS": 0.31, "HSE06, relaxed": 0.65}, "stable_charge_at_the_conduction_edge,_before_any_hop": {"r²SCAN": "+1", "HSE06": "+1", "DD-PBE0": "+1", "HISS": "+1", "HSE06, relaxed": "+1"}, "those_methods_agree_on_it": true, "notes": ["In the second form at −1, in r²SCAN, the highest filled level lies over the conduction edge or within 0.3 eV of it, so in a larger cell the band may take its electrons."], "note_on_the_runs": "A run of rough relaxations has up to four, with the time of all and the steps of the longest.", "run_times": ["rough r²SCAN relaxations of a search, in our DFT code, 64 runs (150 to 151 atoms): 58 to 2,394 s each on 4 vCPUs (AMD EPYC, Intel Xeon).", "relaxations with a learned potential, and not DFT, 2 runs (151 atoms): 6 to 7 s each on one shared H100.", "r²SCAN relaxation and single point, in our DFT code, 7 runs (150 to 151 atoms): 174 to 667 s each on 8 vCPUs (AMD EPYC, Intel Xeon).", "single points in HSE06, DD-PBE0, HISS, with the search for lower states, in our DFT code, 3 runs (151 atoms): 596 to 3,321 s each on 16 vCPUs (AMD EPYC).", "HSE06 relaxation and single point, in our DFT code, 3 runs (151 atoms): 337 to 1,830 s each on 16 vCPUs (AMD EPYC).", "r²SCAN force constants by finite differences, in our DFT code, 3 runs (151 atoms): 283 to 397 s each on 8 vCPUs (AMD EPYC, Intel Xeon).", "the molecule H₂ in each method, in our DFT code (2 atoms): 73 s on one H200.", "single points in HSE06, DD-PBE0, HISS, with the search for lower states, in our DFT code, 2 runs (150 to 151 atoms): 42 to 47 s each on one H100.", "HSE06 relaxation and single point, in our DFT code, 2 runs (150 to 151 atoms): 28 to 36 s each on one H100.", "single points in r²SCAN, HSE06, DD-PBE0, HISS, with the search for lower states, in our DFT code (150 atoms): 1,721 s on 32 vCPUs (AMD EPYC).", "single points in HSE06, with the search for lower states, in our DFT code (150 atoms): 830 s on 32 vCPUs (AMD EPYC)."]}